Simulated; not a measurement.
{"subject": "Diffusion of Cl along the coincidence interface of Cu(111) with Al-terminated α-Al2O3(0001)", "series": ["Solutes and the host's own atoms diffusing along the coincidence interface of Cu(111) with Al-terminated α-Al2O3(0001), in which the moving element changes", "Diffusion of Cl along interfaces of Cu (fcc), in which the liner or cap changes"], "method": "Plane-wave PAW r²SCAN, at a cutoff of 540 eV, with no spin–orbit coupling, zero-point energy, tunnelling or entropy. The periodic cell has 175 sites and one defect, 9.1 Å from its images. Its size is fixed, as are the atoms at its second interface, 15.0 Å away through the Cu and 10.1 Å on the other side. The perfect crystal's cell has 108 sites, and meshes that are about as dense. A learned potential proposed the defect's forms and the hops between them, some of several atoms at once, from 4.5 Å into the Cu, where heights are negative, to 1.0 Å beyond the interface. The guest wasn't tried on the sites of the Al2O3 or inside that, where it may lie lower. An optimiser of ours then relaxed on r²SCAN's forces the forms that might be lowest, and the forms and saddles of the lowest routes, aiming at 0.03 eV/Å, on 6 k-points and with a Gaussian smearing of 0.25 eV. Those runs had no spin. It passed by those of the host's hops that the potential, corrected by the case's DFT results, put about 0.3 eV or more under their route's top. Hops in which atoms pass from site to site in a ring round the cell were left out. Each relaxed hop was traced from end to end, in steps that move no atom by more than about 1 Å, so a short one may have no points but its ends and its top. No frequencies were calculated. Each energy is a single point on 33 k-points, with a search for lower electronic states, extrapolated from a smearing of 0.15 eV. There the program solves a few k-points and interpolates to the rest, and the search's trials take a coarser mesh. The other methods are such single points on r²SCAN's deciding structures, on 33 k-points, scaled to their own volume of Cu: PBEsol (510 eV, lengths × 0.9964) and RPBE (510 eV, lengths × 1.0269). Lengths, charges and moments are r²SCAN's. A route is a chain of hops that carries Cl on without end, at least partly along the named direction, and its migration barrier is its highest point over that defect's lowest form. A guest and its vacancy or extra atom travel together, within about half the cell's width, so routes on which they part are left out. Each activation energy counts from the lowest state in its own cell, so where the interface binds the mover it can have a higher one than the crystal and still carry more. An activation energy adds the cost of forming that defect from the lowest state of Cl in the same cell, with the host's atoms taken from or given to the perfect crystal.", "known_errors": "In random cases without a gap, a second search, twice as hard and on another potential, changed the easiest direction's value by 0.03 eV on average (2% of the mean value), and by over 0.1 eV in 4 of 32, and the other direction's by 0.02 eV on average (1% of the mean value), and by over 0.1 eV in 3 of 32. In tests, mostly of metals' grain boundaries, a new search in a cell of about twice the area changed the easiest direction's value by 0.15 eV on average (8% of the mean value), and by over 0.1 eV in 7 of 12, and the other direction's by 0.13 eV on average (6% of the mean value), and by over 0.1 eV in 3 of 11. One ordered boundary or interface at 0 K isn't a real one, which is more disordered and has many routes.", "lab_check": "This sort missed its lab check, of activation energies along wires' interfaces. Differences between liners or caps were off by 0.39 eV, or 128% of their measured size. Real liners and caps are often amorphous, and ours are crystals.", "clean_interface": {"method": "r²SCAN", "surface_cells_of_wire_and_partner": [13, 4], "angle_between_their_shortest_lattice_vectors_deg": 13.9, "wire_strain_percent": 0, "partner_principal_strains_percent": [-4.2, -4.2], "wire_thickness_A": 15.0, "partner_thickness_A": 10.1, "wire_atoms_in_a_full_layer": 13, "wire_atoms_added_at_the_interface": 4, "wires_outer_layers": [{"atoms": 4, "spacing_from_the_partners_first_layer_A": 0.79}, {"atoms": 13, "spacing_from_the_partners_first_layer_A": 2.64}], "pairs_across_the_interface": {"Cu-Al": {"shortest_A": 2.63, "within_3.04_A": {"pairs_per_nm2": 30.6, "mean_A": 2.77}}, "Cu-O": {"shortest_A": 2.0, "within_2.38_A": {"pairs_per_nm2": 16.7, "mean_A": 2.08}}}, "work_of_parting_one_layer_within_the_wire_J_m2": 2.94, "found_by": "learned potentials' searches over translations and the number of the wire's atoms, with the lowest forms relaxed in r²SCAN. The orientation and termination were chosen, and the interface was kept sharp."}, "doubts": ["Some of these results are doubtful; see the notes after them."], "in_the_perfect_crystal": [{"defect": "Cl on a site", "searched": {"PET-MAD": {"starts": 5, "forms": 1}, "r²SCAN": {"forms": 1}}, "forms": [{"form": "A", "Cl": {"neighbours_A": {"Cu": [2.6, 2.6, 2.61, 2.61, 2.61, 2.61, 2.61, 2.62, 2.62, 2.62, 2.62, 2.62]}, "next_atom_beyond_those_A": 3.58, "Voronoi_volume_A3": 12.6, "from_the_nearest_Cu_site_A": 0.01, "Bader_charge_e": -0.61}, "over_the_lowest_form_eV": {"r²SCAN": 0.0}}], "lowest_form_over_the_lowest_state_of_Cl_here_eV": {"r²SCAN": 0.0, "PBEsol": 0.0, "RPBE": 0.0}}, {"defect": "Cl in place of Cu, with one Cu vacancy", "searched": {"PET-MAD": {"starts": 20, "forms": 5, "paths": 17}, "r²SCAN": {"forms": 2, "paths": 1, "further_tops_looked_at": 3}}, "forms": [{"form": "A", "Cl": {"neighbours_A": {"Cu": [2.33, 2.33, 2.33, 2.33]}, "next_atom_beyond_those_A": 2.82, "Voronoi_volume_A3": 15.1, "from_the_nearest_Cu_site_A": 1.17, "Bader_charge_e": -0.59}, "emptiest_Cu_site_before_it_was_emptied": {"neighbours_A": {"Cu": [2.53, 2.53, 2.53, 2.53, 2.53, 2.53, 2.53, 2.53, 2.53, 2.53, 2.53, 2.53]}, "next_atom_beyond_those_A": 3.58, "Voronoi_volume_A3": 11.4}, "nearest_atom_to_that_site_now_A": 1.36, "Cl_to_that_A": 1.36, "over_the_lowest_form_eV": {"r²SCAN": 0.0}}, {"form": "B", "Cl": {"neighbours_A": {"Cu": [2.58, 2.58, 2.59, 2.59, 2.6, 2.6, 2.61, 2.62, 2.63, 2.63, 2.67, 2.68]}, "next_atom_beyond_those_A": 3.56, "Voronoi_volume_A3": 12.6, "from_the_nearest_Cu_site_A": 0.04, "Bader_charge_e": -0.61}, "emptiest_Cu_site_before_it_was_emptied": {"neighbours_A": {"Cu": [2.53, 2.53, 2.53, 2.53, 2.53, 2.53, 2.53, 2.53, 2.53, 2.53, 2.53, 2.53]}, "next_atom_beyond_those_A": 3.58, "Voronoi_volume_A3": 11.4}, "nearest_atom_to_that_site_now_A": 2.43, "Cl_to_that_A": 4.42, "over_the_lowest_form_eV": {"r²SCAN": 0.86}}], "lowest_form_over_the_lowest_state_of_Cl_here_eV": {"r²SCAN": 0.28, "PBEsol": 0.48, "RPBE": 0.24}, "main_hops": [{"hop": 1, "between_forms": ["A", "B"], "atoms_that_move_A": [["Cu", 2.44], ["Cl", 1.21]], "Cl_at_the_top": {"neighbours_A": {"Cu": [2.37, 2.4, 2.42, 2.52, 2.59, 2.71, 2.75, 2.82, 2.86, 2.86, 2.94]}, "next_atom_beyond_those_A": 3.04, "Voronoi_volume_A3": 13.3, "Bader_charge_e": -0.6}, "top_over_its_two_ends_eV": {"r²SCAN": [1.16, 0.3]}, "top_over_the_lowest_form_eV": {"r²SCAN": 1.16}}], "lowest_route_in_any_direction": {"hops_in_a_repeat": 7, "repeat_A": 2.53, "highest_hop": 1, "migration_barrier_eV": {"r²SCAN": 1.16, "PBEsol": 1.12, "RPBE": 1.01}}}, {"defect": "Cl as an interstitial, or on a site beside an interstitial Cu atom", "not_calculated": "The learned potential put this defect's forms, and any routes that it found, over 1 eV above another's."}], "at_the_interface": [{"defect": "Cl on a site", "searched": {"PET-MAD": {"starts": 28, "forms": 12}, "r²SCAN": {"forms": 1}}, "forms": [{"form": "A", "Cl": {"height_A": -0.8, "neighbours_A": {"Al": [2.22], "Cu": [2.46, 2.55, 2.6]}, "next_atom_beyond_those_A": 2.9, "Voronoi_volume_A3": 15.8, "from_the_nearest_Cu_site_A": 0.83, "Bader_charge_e": -0.75}, "over_the_lowest_form_eV": {"r²SCAN": 0.0}}]}, {"defect": "Cl in place of Cu, with one Cu vacancy", "searched": {"PET-MAD": {"starts": 292, "forms": 197, "paths": 340}, "r²SCAN": {"forms": 22, "paths": 19, "further_tops_looked_at": 4}}, "forms": [{"form": "A", "Cl": {"height_A": -0.79, "neighbours_A": {"Al": [2.26], "Cu": [2.46, 2.55, 2.66, 2.77, 2.92, 2.95], "O": [2.92]}, "next_atom_beyond_those_A": 3.1, "Voronoi_volume_A3": 16.1, "from_the_nearest_Cu_site_A": 0.68, "Bader_charge_e": -0.74}, "emptiest_Cu_site_before_it_was_emptied": {"height_A": 0.31, "neighbours_A": {"O": [2.0, 2.07, 2.19], "Cu": [2.27, 2.49, 2.49]}, "next_atom_beyond_those_A": 2.63, "Voronoi_volume_A3": 11.8}, "nearest_atom_to_that_site_now_A": 1.95, "Cl_to_that_A": 2.0, "over_the_lowest_form_eV": {"r²SCAN": 0.0}}, {"form": "B", "Cl": {"height_A": -0.68, "neighbours_A": {"Al": [2.31], "Cu": [2.32, 2.43, 2.54]}, "next_atom_beyond_those_A": 2.92, "Voronoi_volume_A3": 16.5, "from_the_nearest_Cu_site_A": 1.1, "Bader_charge_e": -0.7}, "emptiest_Cu_site_before_it_was_emptied": {"height_A": 0.33, "neighbours_A": {"O": [2.07, 2.07, 2.07]}, "next_atom_beyond_those_A": 2.39, "Voronoi_volume_A3": 11.4}, "nearest_atom_to_that_site_now_A": 1.9, "Cl_to_that_A": 1.9, "over_the_lowest_form_eV": {"r²SCAN": 0.25}}, {"form": "C", "Cl": {"height_A": -0.65, "neighbours_A": {"Cu": [2.25, 2.26, 2.35], "Al": [2.28]}, "next_atom_beyond_those_A": 2.71, "Voronoi_volume_A3": 15.0, "from_the_nearest_Cu_site_A": 1.37, "Bader_charge_e": -0.73}, "emptiest_Cu_site_before_it_was_emptied": {"height_A": 0.33, "neighbours_A": {"O": [2.07, 2.07, 2.07]}, "next_atom_beyond_those_A": 2.39, "Voronoi_volume_A3": 11.4}, "nearest_atom_to_that_site_now_A": 2.06, "Cl_to_that_A": 3.19, "over_the_lowest_form_eV": {"r²SCAN": 0.98}}], "lowest_form_over_the_lowest_state_of_Cl_here_eV": {"r²SCAN": 0.0, "PBEsol": 0.0, "RPBE": 0.0}, "main_hops": [{"hop": 1, "between_forms": ["C", "B"], "atoms_that_move_A": [["Cu", 2.74], ["Cl", 1.43]], "Cl_at_the_top": {"height_A": -0.46, "neighbours_A": {"Cu": [2.13, 2.16, 2.42], "Al": [2.23]}, "next_atom_beyond_those_A": 2.73, "Voronoi_volume_A3": 15.3, "Bader_charge_e": -0.69}, "top_over_its_two_ends_eV": {"r²SCAN": [0.71, 1.43]}, "top_over_the_lowest_form_eV": {"r²SCAN": 1.69}}], "lowest_route_along_[-101]": {"hops_in_a_repeat": 15, "repeat_A": {"[-101]": 2.53, "[1-21]": 8.76}, "highest_hop": 1, "migration_barrier_eV": {"r²SCAN": 1.69, "PBEsol": 1.76, "RPBE": 1.35}}, "lowest_route_along_[1-21]": {"hops_in_a_repeat": 15, "repeat_A": {"[-101]": 2.53, "[1-21]": 8.76}, "highest_hop": 1, "migration_barrier_eV": {"r²SCAN": 1.69, "PBEsol": 1.76, "RPBE": 1.35}}}, {"defect": "Cl as an interstitial, or on a site beside an interstitial Cu atom", "searched": {"PET-MAD": {"starts": 172, "forms": 74, "paths": 665}, "r²SCAN": {"forms": 19, "paths": 9, "further_tops_looked_at": 23}}, "forms": [{"form": "A", "Cl": {"height_A": -0.78, "neighbours_A": {"Al": [2.25], "Cu": [2.45, 2.54, 2.58]}, "next_atom_beyond_those_A": 2.89, "Voronoi_volume_A3": 16.4, "from_the_nearest_Cu_site_A": 0.71, "Bader_charge_e": -0.75}, "Cu_atom_farthest_off_a_site": {"height_A": 0.14, "neighbours_A": {"O": [2.02, 2.4, 2.47], "Cu": [2.31, 2.33, 2.5, 2.65, 2.67], "Al": [2.62, 2.69]}, "next_atom_beyond_those_A": 2.74, "Voronoi_volume_A3": 11.7, "from_the_nearest_Cu_site_A": 2.07}, "Cl_to_that_A": 4.06, "host_atoms_well_off_their_sites": 2, "over_the_lowest_form_eV": {"r²SCAN": 0.0}}, {"form": "B", "Cl": {"height_A": -0.33, "neighbours_A": {"Cu": [2.17, 2.22, 2.25], "Al": [2.27]}, "next_atom_beyond_those_A": 2.7, "Voronoi_volume_A3": 14.1, "from_the_nearest_Cu_site_A": 1.73, "Bader_charge_e": -0.69}, "Cu_atom_farthest_off_a_site": {"height_A": 0.22, "neighbours_A": {"O": [2.09, 2.15, 2.35], "Cu": [2.31, 2.39, 2.46], "Al": [2.59, 2.65]}, "next_atom_beyond_those_A": 2.71, "Voronoi_volume_A3": 11.6, "from_the_nearest_Cu_site_A": 2.1}, "Cl_to_that_A": 3.84, "host_atoms_well_off_their_sites": 1, "over_the_lowest_form_eV": {"r²SCAN": 0.26}}, {"form": "C", "Cl": {"height_A": -0.35, "neighbours_A": {"Cu": [2.18, 2.21, 2.23], "Al": [2.25]}, "next_atom_beyond_those_A": 2.72, "Voronoi_volume_A3": 14.3, "from_the_nearest_Cu_site_A": 1.8, "Bader_charge_e": -0.68}, "Cu_atom_farthest_off_a_site": {"height_A": 0.22, "neighbours_A": {"O": [2.09, 2.19, 2.25], "Cu": [2.32, 2.37, 2.55], "Al": [2.63, 2.66]}, "next_atom_beyond_those_A": 2.71, "Voronoi_volume_A3": 12.0, "from_the_nearest_Cu_site_A": 2.09}, "Cl_to_that_A": 4.1, "host_atoms_well_off_their_sites": 2, "over_the_lowest_form_eV": {"r²SCAN": 0.55}}], "main_hops": [{"hop": 1, "between_forms": ["B", "C"], "atoms_that_move_A": [["Cu", 2.51]], "Cu_at_the_top": {"height_A": 0.09, "neighbours_A": {"O": [1.94, 2.47], "Cu": [2.24, 2.41]}, "next_atom_beyond_those_A": 2.64, "Voronoi_volume_A3": 13.5, "Bader_charge_e": 0.28}, "top_over_its_two_ends_eV": {"r²SCAN": [0.52, 0.24]}, "top_over_the_lowest_form_eV": {"r²SCAN": 0.79}}, {"hop": 2, "between_forms": ["C", "B"], "atoms_that_move_A": [["Cl", 2.59], ["Cu", 2.34]], "Cl_at_the_top": {"height_A": -0.37, "neighbours_A": {"Cu": [2.2, 2.21, 2.23], "Al": [2.24]}, "next_atom_beyond_those_A": 2.69, "Voronoi_volume_A3": 14.3, "Bader_charge_e": -0.68}, "top_over_its_two_ends_eV": {"r²SCAN": [0.3, 0.59]}, "top_over_the_lowest_form_eV": {"r²SCAN": 0.85}}], "lowest_route_along_[-101]": {"hops_in_a_repeat": 7, "repeat_A": {"[-101]": 8.85, "[1-21]": 2.19}, "highest_hop": 2, "migration_barrier_eV": {"r²SCAN": 0.85, "PBEsol": 0.93, "RPBE": 0.46}}, "lowest_route_along_[1-21]": {"hops_in_a_repeat": 7, "repeat_A": {"[-101]": 8.85, "[1-21]": 2.19}, "highest_hop": 2, "migration_barrier_eV": {"r²SCAN": 0.85, "PBEsol": 0.93, "RPBE": 0.46}}}], "result": {"in the perfect crystal": {"carried_in_r²SCAN_by": "Cl in place of Cu, with one Cu vacancy", "activation_energy_eV": {"r²SCAN": 1.44, "PBEsol": 1.6, "RPBE": 1.25}}, "along [-101]": {"carried_in_r²SCAN_by": "Cl as an interstitial, or on a site beside an interstitial Cu atom", "activation_energy_eV": {"r²SCAN": 1.66, "PBEsol": 1.68, "RPBE": 1.3}}, "along [1-21]": {"carried_in_r²SCAN_by": "Cl as an interstitial, or on a site beside an interstitial Cu atom", "activation_energy_eV": {"r²SCAN": 1.66, "PBEsol": 1.68, "RPBE": 1.3}}, "easiest_top_over_the_lowest_state_in_the_perfect_crystal_eV": {"r²SCAN": -0.57, "PBEsol": -0.19, "RPBE": -0.98}, "easiest_direction_less_the_perfect_crystal_eV": {"r²SCAN": 0.22, "PBEsol": 0.08, "RPBE": 0.05}, "with_the_segregation_energy_counted": {"about": "That difference plus the segregation energy is the change in the activation energy of the flux of Cl, while it's dilute and in equilibrium with the perfect crystal. A strongly bound one soon fills its sites, and then gains less.", "easiest_direction_less_the_perfect_crystal_eV": {"r²SCAN": -2.01, "PBEsol": -1.79, "RPBE": -2.23}, "agreement": "The methods agree on the sign. In r²SCAN, PBEsol and RPBE that flux has a lower activation energy along the interface. They span 0.44 eV, or 20% of the largest."}, "log10_rates": {"about": "The common logarithm of (kT/h) exp(−E/kT), per second, with that activation energy as E. The prefactor is assumed, and entropies and correlation are left out, so it may be off by a few powers of ten.", "at_100_C": {"easiest direction": {"r²SCAN": -9.5, "PBEsol": -9.8, "RPBE": -4.7, "spread": 5.1}, "perfect crystal": {"r²SCAN": -6.6, "PBEsol": -8.7, "RPBE": -4.0, "spread": 4.7}}, "at_400_C": {"easiest direction": {"r²SCAN": 0.7, "PBEsol": 0.6, "RPBE": 3.4, "spread": 2.8}, "perfect crystal": {"r²SCAN": 2.4, "PBEsol": 1.2, "RPBE": 3.8, "spread": 2.6}}}}, "structures": {"of": "Cl as an interstitial, or on a site beside an interstitial Cu atom, at the interface, relaxed in r²SCAN", "cell_A": [[8.8491, 2.1896, 0.0], [-6.3208, 6.5688, 0.0], [0.0, 0.0, 25.072]], "interface_at_z_A": 12.54, "symbols": "O O O O O O O O O O O O Al Al Al Al Cu Cu Cu Cu Cu Cu Cu Cu Cu Cu Cu Cu Cu Al Al Al Al O O O O O O O O O O O O Al Al Al Al Al Al Al Al O O O O O O O O O O O O Al Al Al Al Al Al Al Al O O O O O O O O O O O O Al Al Al Al Al Al Al Al Cu Cu Cu Cu Cu Cu Cu Cu Cu Cu Cu Cu Cu Cu Cu Cu Cu Cu Cu Cu Cu Cu Cu Cu Cu Cu Cu Cu Cu Cu Cu Cu Cu Cu Cu Cu Cu Cu Cu Cu Cu Cu Cu Cu Cu Cu Cu Cu Cu Cu Cu Cu Cu Cu Cu Cu Cu Cu Cu Cu Cu Cu Cu Cu Cu Cu Cu Cu Cu Cu Cu Cu Cu Cu Cu Cu Cu Cu Cu Cu Cu Cu Cl", "lowest_form_A": [[1.09, 8.31, 20.95], [-5.21, 5.55, 20.95], [0.33, 1.47, 20.95], [4.24, 5.03, 20.96], [-2.05, 2.28, 20.99], [-2.84, 4.76, 20.97], [-3.32, 7.21, 20.99], [-0.78, 6.64, 20.97], [4.77, 2.58, 20.96], [-0.18, 3.92, 20.97], [2.38, 3.34, 20.96], [1.58, 5.84, 20.99], [3.16, 6.22, 21.51], [6.34, 2.92, 21.51], [-1.26, 5.11, 21.52], [1.89, 1.81, 21.51], [3.82, 5.11, 23.73], [2.57, 7.31, 23.79], [7.57, 2.88, 23.79], [-2.49, 2.88, 23.58], [-3.76, 5.08, 23.58], [1.24, 0.76, 23.79], [0.01, 2.96, 23.58], [-1.26, 5.11, 23.91], [-2.58, 7.28, 23.58], [2.52, 2.94, 23.73], [1.28, 5.16, 23.58], [-0.04, 7.29, 23.58], [5.05, 2.9, 23.73], [4.46, 1.08, 13.64], [1.2, 4.39, 13.68], [-6.36, 6.65, 13.66], [5.83, 5.42, 13.86], [0.22, 5.59, 14.4], [-2.39, 6.16, 14.36], [-1.51, 3.67, 14.43], [3.36, 2.25, 14.35], [0.84, 2.84, 14.36], [-4.79, 6.91, 14.41], [-4.22, 4.41, 14.3], [2.11, 7.27, 14.36], [2.79, 4.73, 14.36], [-1.09, 1.21, 14.36], [5.17, 3.92, 14.34], [-0.3, 7.99, 14.31], [-1.25, 5.14, 15.34], [1.92, 1.83, 15.39], [3.17, 6.2, 15.37], [6.33, 2.9, 15.3], [-0.62, 2.56, 15.58], [-3.77, 5.85, 15.64], [3.81, 3.64, 15.63], [0.64, 6.94, 15.64], [6.71, 4.28, 16.54], [0.53, 1.5, 16.57], [-0.26, 4.09, 16.58], [3.58, 7.57, 16.56], [-2.64, 4.78, 16.57], [2.89, 0.8, 16.58], [2.32, 3.2, 16.57], [4.95, 2.57, 16.54], [4.16, 5.18, 16.55], [-0.86, 6.48, 16.57], [1.8, 5.87, 16.57], [7.32, 1.89, 16.55], [-6.31, 6.58, 17.46], [-3.14, 3.28, 17.48], [-1.88, 7.67, 17.49], [1.27, 4.38, 17.48], [-1.25, 5.11, 17.93], [1.9, 1.83, 17.95], [3.17, 6.2, 17.94], [6.33, 2.92, 17.91], [0.86, 3.02, 18.78], [-1.77, 3.61, 18.78], [-0.97, 1.04, 18.76], [-2.3, 6.3, 18.78], [-4.93, 6.89, 18.77], [-4.12, 4.32, 18.77], [5.28, 4.11, 18.77], [2.66, 4.7, 18.78], [3.46, 2.13, 18.78], [2.12, 7.4, 18.76], [-0.5, 7.99, 18.77], [0.3, 5.42, 18.78], [-0.63, 2.55, 19.81], [-3.79, 5.84, 19.81], [3.8, 3.65, 19.82], [0.64, 6.93, 19.81], [-6.32, 6.57, 20.03], [5.68, 5.48, 20.05], [4.43, 1.1, 20.05], [1.27, 4.37, 20.05], [5.05, 4.36, 0.64], [3.79, 6.56, 0.67], [-6.34, 6.56, 0.71], [-1.27, 2.21, 0.63], [-2.58, 4.33, 0.66], [-3.8, 6.53, 0.62], [1.22, 2.2, 0.67], [0.02, 4.36, 0.67], [-1.31, 6.61, 0.66], [3.75, 2.17, 0.64], [2.5, 4.39, 0.64], [1.21, 6.56, 0.62], [6.29, 2.16, 0.66], [6.28, 3.63, 2.68], [5.0, 5.8, 2.7], [-5.1, 5.81, 2.7], [-0.05, 1.45, 2.71], [-1.31, 3.63, 2.69], [-2.57, 5.81, 2.68], [2.47, 1.43, 2.67], [1.23, 3.63, 2.71], [-0.06, 5.82, 2.68], [5.0, 1.45, 2.7], [3.74, 3.62, 2.67], [2.47, 5.83, 2.67], [1.21, 8.01, 2.7], [-2.59, 2.89, 4.73], [-3.86, 5.07, 4.73], [1.19, 0.7, 4.74], [-0.07, 2.9, 4.75], [-1.33, 5.08, 4.74], [-2.6, 7.26, 4.72], [2.45, 2.88, 4.73], [1.19, 5.09, 4.73], [-0.08, 7.27, 4.73], [4.98, 2.89, 4.72], [3.71, 5.07, 4.72], [2.45, 7.28, 4.73], [7.51, 2.9, 4.74], [-1.36, 2.15, 6.81], [-2.61, 4.34, 6.78], [-3.88, 6.52, 6.78], [1.16, 2.15, 6.79], [-0.09, 4.35, 6.78], [-1.36, 6.53, 6.79], [3.69, 2.13, 6.75], [2.42, 4.34, 6.76], [1.16, 6.54, 6.79], [6.21, 2.15, 6.76], [4.97, 4.33, 6.74], [3.69, 6.52, 6.73], [-6.42, 6.54, 6.78], [-1.37, 3.61, 8.85], [-2.63, 5.8, 8.86], [2.4, 1.38, 8.82], [1.14, 3.62, 8.83], [-0.1, 5.77, 8.86], [4.91, 1.41, 8.8], [3.69, 3.59, 8.74], [2.4, 5.79, 8.79], [1.12, 8.01, 8.81], [6.21, 3.6, 8.83], [4.95, 5.78, 8.74], [-5.19, 5.77, 8.77], [1.1, 0.55, 10.91], [0.01, 2.88, 10.93], [-1.37, 5.12, 10.94], [-2.68, 7.27, 11.02], [3.67, 5.01, 10.71], [1.17, 5.06, 11.11], [-0.24, 7.27, 10.79], [4.9, 2.82, 10.84], [3.37, 6.31, 12.64], [2.3, 7.25, 10.82], [7.46, 2.79, 10.97], [2.46, 2.91, 10.75], [-3.97, 4.98, 10.74], [0.79, 6.9, 12.81], [3.67, 3.65, 12.76], [-3.81, 6.1, 12.78], [1.56, 2.0, 12.67], [-0.12, 1.41, 8.88], [-2.3, 2.85, 11.75]], "top_of_the_easiest_route_A": [[1.09, 8.31, 20.95], [-5.21, 5.55, 20.95], [0.33, 1.47, 20.95], [4.24, 5.03, 20.96], [-2.05, 2.28, 20.99], [-2.84, 4.76, 20.97], [-3.32, 7.21, 20.99], [-0.78, 6.64, 20.97], [4.77, 2.58, 20.96], [-0.18, 3.92, 20.97], [2.38, 3.34, 20.96], [1.58, 5.84, 20.99], [3.16, 6.22, 21.51], [6.34, 2.92, 21.51], [-1.26, 5.11, 21.52], [1.89, 1.81, 21.51], [3.82, 5.11, 23.73], [2.57, 7.31, 23.79], [7.57, 2.88, 23.79], [-2.49, 2.88, 23.58], [-3.76, 5.08, 23.58], [1.24, 0.76, 23.79], [0.01, 2.96, 23.58], [-1.26, 5.11, 23.91], [-2.58, 7.28, 23.58], [2.52, 2.94, 23.73], [1.28, 5.16, 23.58], [-0.04, 7.29, 23.58], [5.05, 2.9, 23.73], [4.5, 1.11, 13.69], [1.19, 4.38, 14.05], [-6.31, 6.57, 13.7], [5.74, 5.5, 13.74], [0.16, 5.62, 14.48], [-2.39, 6.17, 14.36], [-1.6, 3.64, 14.43], [3.39, 2.28, 14.36], [0.79, 2.81, 14.44], [-4.76, 6.9, 14.38], [-4.24, 4.46, 14.35], [2.11, 7.21, 14.3], [2.83, 4.74, 14.34], [-1.08, 1.17, 14.36], [5.2, 3.98, 14.38], [-0.31, 8.04, 14.36], [-1.28, 5.13, 15.36], [1.92, 1.82, 15.33], [3.17, 6.22, 15.38], [6.32, 2.92, 15.34], [-0.62, 2.57, 15.62], [-3.79, 5.86, 15.64], [3.82, 3.64, 15.65], [0.62, 6.96, 15.58], [6.72, 4.28, 16.57], [0.52, 1.48, 16.57], [-0.28, 4.09, 16.6], [3.57, 7.57, 16.57], [-2.66, 4.79, 16.58], [2.89, 0.82, 16.57], [2.31, 3.21, 16.57], [4.95, 2.59, 16.58], [4.15, 5.18, 16.57], [-0.88, 6.49, 16.59], [1.78, 5.88, 16.56], [7.32, 1.9, 16.55], [-6.32, 6.58, 17.47], [-3.15, 3.29, 17.48], [-1.89, 7.67, 17.49], [1.26, 4.39, 17.49], [-1.26, 5.12, 17.93], [1.89, 1.83, 17.92], [3.16, 6.21, 17.94], [6.32, 2.92, 17.93], [0.86, 3.02, 18.78], [-1.78, 3.62, 18.78], [-0.97, 1.04, 18.77], [-2.3, 6.31, 18.79], [-4.93, 6.9, 18.77], [-4.13, 4.32, 18.77], [5.28, 4.12, 18.78], [2.65, 4.71, 18.78], [3.45, 2.13, 18.78], [2.12, 7.4, 18.77], [-0.51, 8.0, 18.78], [0.3, 5.42, 18.79], [-0.63, 2.56, 19.8], [-3.79, 5.84, 19.81], [3.8, 3.65, 19.82], [0.64, 6.93, 19.81], [-6.32, 6.57, 20.03], [5.68, 5.48, 20.05], [4.43, 1.1, 20.05], [1.27, 4.37, 20.05], [5.07, 4.35, 0.63], [3.82, 6.55, 0.65], [-6.33, 6.55, 0.7], [-1.25, 2.2, 0.62], [-2.56, 4.32, 0.65], [-3.78, 6.52, 0.61], [1.24, 2.19, 0.65], [0.05, 4.35, 0.66], [-1.29, 6.6, 0.66], [3.77, 2.16, 0.63], [2.53, 4.38, 0.63], [1.23, 6.55, 0.61], [6.31, 2.14, 0.65], [6.32, 3.61, 2.66], [5.04, 5.79, 2.68], [-5.06, 5.8, 2.67], [-0.01, 1.43, 2.68], [-1.27, 3.62, 2.67], [-2.53, 5.79, 2.66], [2.51, 1.41, 2.66], [1.27, 3.6, 2.68], [-0.02, 5.8, 2.66], [5.04, 1.43, 2.69], [3.78, 3.61, 2.66], [2.51, 5.81, 2.65], [1.25, 7.98, 2.68], [-2.55, 2.86, 4.7], [-3.8, 5.06, 4.7], [1.25, 0.67, 4.7], [-0.02, 2.86, 4.71], [-1.27, 5.06, 4.72], [-2.54, 7.24, 4.71], [2.52, 2.85, 4.71], [1.25, 5.04, 4.69], [-0.02, 7.24, 4.7], [5.03, 2.87, 4.72], [3.77, 5.05, 4.69], [2.51, 7.24, 4.69], [7.56, 2.86, 4.7], [-1.3, 2.12, 6.74], [-2.55, 4.32, 6.73], [-3.82, 6.5, 6.74], [1.25, 2.11, 6.73], [-0.02, 4.3, 6.75], [-1.28, 6.5, 6.77], [3.77, 2.1, 6.78], [2.51, 4.28, 6.74], [1.24, 6.47, 6.71], [6.28, 2.11, 6.74], [5.02, 4.31, 6.74], [3.77, 6.5, 6.7], [-6.36, 6.48, 6.71], [-0.01, 1.33, 8.72], [-1.3, 3.57, 8.78], [-2.59, 5.78, 8.77], [2.48, 1.36, 8.85], [1.24, 3.54, 8.78], [-0.03, 5.73, 8.79], [5.02, 1.37, 8.86], [3.78, 3.54, 8.8], [2.54, 5.74, 8.72], [1.21, 7.88, 8.7], [6.27, 3.56, 8.77], [5.04, 5.76, 8.74], [-5.09, 5.76, 8.73], [1.24, 0.55, 10.96], [-0.05, 2.58, 10.74], [-1.5, 5.15, 10.76], [-2.55, 7.3, 11.02], [2.54, 2.81, 10.84], [1.43, 5.1, 10.73], [-0.04, 7.21, 10.84], [5.11, 2.81, 10.98], [3.83, 4.96, 10.79], [2.48, 7.24, 10.7], [7.58, 2.7, 10.65], [-2.6, 2.83, 10.82], [-3.89, 4.95, 10.79], [3.76, 3.62, 12.81], [-5.55, 4.16, 12.67], [2.58, -0.42, 12.79], [0.81, 10.34, 12.59], [-0.02, 4.27, 12.16]]}, "notes_on_the_results": {"doubts": ["For Cl in place of Cu, with one Cu vacancy, at the interface: in this narrow cell it can travel through its periodic image, by a closed row of displaced atoms or by leaving a part of itself behind, which is no lone defect's route. Such forms, and the hops whose proposed paths do so, were set aside. ", "For Cl as an interstitial, or on a site beside an interstitial Cu atom, at the interface: the host can rebuild around it into a structure that is 0.35 eV lower in r²SCAN, at the relaxations' settings. That was set aside, so its forms here are only metastable, and a route through rebuilt ones might have a lower top."]}, "run_times": ["search for forms and paths on the learned potential PET-MAD, 34 runs (107 to 176 atoms): 2 to 2,142 s each on 8 vCPUs (AMD EPYC, Intel Xeon).", "search for forms and paths on the learned potential PET-MAD, 3 runs (174 to 176 atoms): 1,983 to 10,915 s each on 16 vCPUs (AMD EPYC).", "force constants on the learned potential PET-MAD, from which DFT's optimiser starts, 28 runs (174 to 176 atoms): 53 to 400 s each on 8 vCPUs (AMD EPYC, Intel Xeon).", "r²SCAN relaxations of forms, paths and saddles in the DFT code, 35 runs (174 to 176 atoms): 11 to 335 s each on one H100.", "r²SCAN single point, with a search for lower electronic states, in the DFT code, 14 runs (107 to 176 atoms): 37 to 77 s each on one H100.", "PBEsol stresses of the perfect crystal, for its lattice, in the DFT code (1 atoms): 4 s on 16 vCPUs (AMD EPYC).", "PBEsol single point, with a search for lower electronic states, in the DFT code, 7 runs (107 to 176 atoms): 23 to 38 s each on one H100.", "RPBE stresses of the perfect crystal, for its lattice, in the DFT code (1 atoms): 5 s on 16 vCPUs (AMD EPYC).", "RPBE single point, with a search for lower electronic states, in the DFT code, 7 runs (107 to 176 atoms): 24 to 41 s each on one H100.", "r²SCAN single point, with a search for lower electronic states, in the DFT code, 2 runs (108 to 175 atoms): 441 to 861 s each on 16 vCPUs (AMD EPYC).", "PBEsol single point, with a search for lower electronic states, in the DFT code, 3 runs (108 to 175 atoms): 281 to 436 s each on 16 vCPUs (AMD EPYC, AMD EPYC 9755).", "RPBE single point, with a search for lower electronic states, in the DFT code, 3 runs (108 to 175 atoms): 298 to 489 s each on 16 vCPUs (AMD EPYC).", "r²SCAN relaxations of forms, paths and saddles in the DFT code, 5 runs (107 to 108 atoms): 189 to 759 s each on 8 vCPUs (AMD EPYC 9755)."]}